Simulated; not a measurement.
{"formula": "CaSn5Te6", "space_group": "C2/m", "property": "band gap under pressure", "method": {"name": "r²SCAN+rVV10, from cells of slightly less and more volume with the shape and atoms relaxed, at 0 K", "program": "dft", "known_error": "In our tests of r²SCAN on nine mostly stiff crystals without moments, the gap's dE/d ln V was on average 1.0 eV from the measured one and its dE/dP 7 meV per GPa, though a soft crystal's error per GPa can be many times that."}, "notes": ["The remaining notes are on the crystal's structure and ground state.", "The ground state's two gaps alone don't show whether spin–orbit coupling has inverted the bands.", "Without spin–orbit coupling, a narrow gap in r²SCAN+rVV10 of a compound of Sb, Te, Hg or Tl can be too wide as well as too narrow.", "With spin–orbit coupling a gap in r²SCAN+rVV10 is usually too narrow, unless the bands are inverted, so it needn't be nearer the real one than the gap without."], "caution": "Some of these results are doubtful; see the notes after them.", "structure": {"cell": {"a": 7.772, "b": 13.464, "c": 7.777, "beta": 109.44}, "sites": [["Ca", "2a", 0, 0, 0], ["Sn", "2d", 0, 0.5, 0.5], ["Sn", "4g", 0, 0.3319, 0], ["Sn", "4h", 0, 0.1641, 0.5], ["Te", "4i", 0.2506, 0, 0.7516], ["Te", "8j", 0.2498, 0.1667, 0.2497]], "relaxed_in": "r²SCAN+rVV10", "starting_structure": "a calculated one from the Alexandria database"}, "values": {"gap_slope_with_pressure_meV_per_GPa": -53.4, "gap_slope_with_log_volume_eV": 2.44, "least_direct_gap_slope_with_log_volume_eV": 2.44, "hydrostatic_bulk_modulus_GPa": 45.8}, "ground_state": {"method": "r²SCAN+rVV10", "program": "dft", "energy_above_hull_meV_per_atom": 21, "band_gap_eV": 0.5, "band_gap_with_spin_orbit_eV": 0.33, "magnetic_order": "none"}, "notes_on_the_results": {"notes": ["With 2% less and more volume (steps of 0.02 in ln V), and the shape and atoms relaxed, the pressure changes by +0.96 and −0.88 GPa, which is a bulk modulus of 45.8 GPa. Each 1% of volume changes a by 0.34%, b by 0.34% and c by 0.33%, and the angles too.", "The r²SCAN+rVV10 gap changes by −50 meV when squeezed and by +48 meV when stretched, so dE/d ln V is 2.44 eV and dE/dP is −53.4 meV per GPa.", "The gap stays direct, so the least direct gap has nearly the same slope.", "Spin–orbit coupling may invert the bands, and these values, which leave it out, could then be far off."]}, "run_times": {"this_property": ["r²SCAN+rVV10 relaxation in a fixed cell, 7 runs (12 atoms, 108 k-points): from 11 s (1 step) to 24 s (4 steps) on 16 vCPUs (AMD EPYC), summing to 2.0 min.", "r²SCAN+rVV10 single point with band energies, 3 runs (12 atoms, 4×4×4 k-mesh): from 10 s to 12 s (both of those: bands at 49 k-points) on 16 vCPUs (AMD EPYC), summing to 33 s.", "Together these used 41 vCPU-minutes."]}}